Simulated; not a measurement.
{"formula": "Y3HfIr4", "space_group": "P4/mmm", "property": "Mössbauer parameters", "of": {"nucleus": "193Ir"}, "method": {"name": "r²SCAN", "program": "dft", "known_error": "These runs use's own PAW data, which differ from the ground state's."}, "notes": ["Spin–orbit coupling is left out, which can move the gradients at and beside Hf and Ir. In our tests it moved some heavy elements' by next to nothing, and Bi's in Bi₂Se₃ by over half."], "caution": "Some of these results are doubtful; see the notes after them.", "values": {"sites": {"Ir1": {"isomer_shift_mm_per_s": 1.47, "quadrupole_splitting_mm_per_s": 2.08, "Vzz_1e21_V_per_m2": 13.5, "asymmetry": 0, "Vzz_axis": "along c"}, "Ir2": {"isomer_shift_mm_per_s": 1.18, "quadrupole_splitting_mm_per_s": -0.91, "Vzz_1e21_V_per_m2": -5.87, "asymmetry": 0, "Vzz_axis": "along c (towards a neighbouring Ir)"}}, "mean_isomer_shift_mm_per_s": 1.32}, "structure": {"cell": {"a": 3.297, "c": 14.21}, "sites": [["Y", "1a", 0, 0, 0], ["Y", "2g", 0, 0, 0.2531], ["Hf", "1b", 0, 0, 0.5], ["Ir", "2h", 0.5, 0.5, 0.1286], ["Ir", "2h", 0.5, 0.5, 0.3918]], "relaxed_in": "r²SCAN", "starting_structure": "a calculated one from the Alexandria database"}, "ground_state": {"method": "r²SCAN", "program": "dft", "energy_above_hull_meV_per_atom": 3, "magnetic_order": "none"}, "notes_on_the_results": {"notes": ["The parameters are for atoms at rest. Velocities are for the γ ray of 73 keV. The splitting has the sign of eQVzz, for the ground level's tabulated quadrupole moment Q of +751 mb (Stone, IAEA, INDC(NDS)-0833, 2021). A site's number counts its element's sites in the structure's order.", "At Ir2, a coarser mesh of k-points changes the quadrupole splitting by 0.12 mm/s.", "By Löwdin's projections in the DFT code, Ir1's d orbitals hold 8.13 electrons, and dxy + dx²−y² − (dxz + dyz)/2 − dz² is −0.09, with z along the axis of Vzz; Ir2's d orbitals hold 8.08 electrons, and dxy + dx²−y² − (dxz + dyz)/2 − dz² is −0.08, with z along the axis of Vzz. These counts move charge from anions to cations, so they compare only between sites with like neighbours, and to about 0.03 electron. A positive imbalance makes Vzz more positive, but uneven p orbitals, which aren't counted, often outweigh it.", "The isomer shift is against Ir metal, from the density at the nucleus by a straight line that is fitted to the measured shifts of 7 sites. So few sites make the known error itself unsure, and five of them are complex ions, which we calculated in salts of our own choice."]}, "run_times": {"this_property": ["r²SCAN single point with electric field gradients (8 atoms, 2,592 k-points): 69 s on 4 vCPUs (Intel Xeon).", "r²SCAN single point with electric field gradients on a coarser k-mesh as a check (8 atoms, 1,176 k-points): 76 s on 4 vCPUs (Intel Xeon).", "r²SCAN single point (8 atoms, 576 k-points): 22 s on 4 vCPUs (AMD EPYC).", "Together these used 11 vCPU-minutes."]}}